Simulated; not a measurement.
{"formula": "SrPtIrO6", "space_group": "P312", "property": "lattice thermal conductivity", "of": {"temperature_K": 600}, "method": {"name": "the phonons' Boltzmann equation with three-phonon, four-phonon and isotope scattering but none by spins, and wave-like tunnelling between branches, on forces from r²SCAN", "program": "The DFT code, phono3py 4.13 and FourPhonon 1.3, with our own scripts for the force constants", "known_error": "In our test of r²SCAN near 300 K on 44 crystals that are bonded in three dimensions, it lay typically 13% above single crystals' measured values and 50% above polycrystals', and one in ten was off by a factor of 2. None of those was a metal or a magnet, or held hydrogen."}, "notes": ["The crystal is taken as perfectly ordered, and any mixing of its elements on one kind of site, as in a solid solution, would usually lower the conductivity, and greatly if their masses differ widely.", "The conductivity is a mean over directions, for the perfect lattice as it is at 0 K, whether or not that survives to this temperature.", "The force constants were fitted to the forces in 72 randomly displaced supercells, with Born charges found by perturbation theory with PBEsol+U, on the crystal as relaxed in that, with a U of 2.5 eV on Ir.", "The forces are those of the antiferromagnetic state that was calculated, at 0 K. Heat that the spins carry is left out, and so is their scattering of phonons. That scattering would lower the lattice's part, above all where the spins are disordered. In our test at 300 K, MnF₂, MnO and MnTe, and NiO and Fe₂O₃ with a U, came out at 0.7 to 1.4 times their measured conductivities, but Cr₂O₃ at 3.4 times.", "The strongest bonds set the cubic forces' share, which says little of a loosely held atom.", "The carriers' medians are weighted by the heat that each mode carries, and that of the free path needn't be the product of the other two. These medians follow whichever modes still carry the heat, so more scattering can raise them.", "The carriers' speed along a direction is only its part that way, and the figures that name no direction are of the mean.", "Branches are counted from the lowest at each wavevector.", "The phonons' mesh has 1,089 wavevectors, and a listed mode's share of the heat is that of all its equivalent wavevectors together. The modes nearest Γ also stand for the longer waves that the mesh misses, so their shares, and those of the lowest frequencies, depend on the mesh.", "Tunnelling between branches is in the conductivity, and is left out of the shares of the heat and of the medians.", "The heat capacity and the diffusivity too are the vibrations' alone.", "Wavevectors q are in the reciprocal axes of the conventional cell.", "The values leave out spin–orbit coupling.", "The remaining notes are on the crystal's structure and ground state.", "The magnetic orders were compared without spin–orbit coupling, which is strong on Ir, and can change which is lowest.", "r²SCAN can choose the wrong magnetic order, or give one to a crystal that really has none."], "caution": "The crystal's structure or ground state is in some doubt; see the notes after the results.", "structure": {"cell": {"a": 5.242, "c": 5.329}, "sites": [["Sr", "1a", 0, 0, 0], ["Pt", "1d", "1/3", "2/3", 0.5], ["Ir", "1f", "2/3", "1/3", 0.5], ["O", "6l", 0.3734, 0.0083, 0.6988]], "relaxed_in": "r²SCAN", "starting_structure": "a calculated one from the Alexandria database"}, "values": {"conductivity_W_per_m_K": 4.0, "conductivity_by_axis_W_per_m_K": {"a": 5.1, "b": 5.1, "c": 1.7}, "isotopically_pure_conductivity_W_per_m_K": 4.0, "conductivity_in_100_nm_grains_W_per_m_K": 3.2, "conductivity_by_axis_within_one_100_nm_grain_W_per_m_K": {"a": 4.1, "b": 4.1, "c": 1.4}, "frequency_below_which_heat_is_carried_in_100_nm_grains_cm-1": {"50%": 73, "90%": 193}, "percent_of_heat_by_the_lowest_three_branches_in_100_nm_grains": 75, "lattice_thermal_diffusivity_mm2_per_s": 1.5, "isochoric_heat_capacity_MJ_per_m3_K": 2.71, "heat_carriers": {"median_free_path_nm": 14, "median_speed_km_per_s": 2.3, "median_lifetime_ps": 6.1, "percent_of_heat_capacity_that_carries_half_the_heat": 2.3}, "heat_carriers_along_the_best_direction": {"median_speed_km_per_s": 1.9, "median_lifetime_ps": 6.0, "percent_of_heat_capacity_that_carries_half_the_heat": 1.4}, "heat_carriers_along_the_worst_direction": {"median_speed_km_per_s": 1.3, "median_lifetime_ps": 7.3, "percent_of_heat_capacity_that_carries_half_the_heat": 0.78}, "frequency_below_which_heat_is_carried_cm-1": {"50%": 67, "90%": 179}, "percent_of_heat_by_frequency_cm-1": {"0 to 25": 6, "25 to 50": 25, "50 to 75": 29, "75 to 100": 17, "100 to 125": 6, "125 to 150": 4, "150 to 175": 2, "175 to 200": 4, "200 to 225": 3, "over 225": 4}, "percent_of_heat_by_branch": {"1": 18, "2": 23, "3": 38, "4": 2, "5": 2, "6": 3, "7 to 27": 13}, "modes_that_carry_the_most_heat": [{"branch": 3, "at": "q = (1/11, 0, 0)", "equivalent_wavevectors": 6, "frequency_cm-1": 35, "speed_km_per_s": 5.2, "lifetime_ps": 35, "percent_of_heat": 7.8}, {"branch": 1, "at": "q = (1/11, 0, 1/9)", "equivalent_wavevectors": 12, "frequency_cm-1": 21, "speed_km_per_s": 2.2, "lifetime_ps": 38, "percent_of_heat": 2.8}, {"branch": 3, "at": "q = (1/11, 0, 1/9)", "equivalent_wavevectors": 12, "frequency_cm-1": 43, "speed_km_per_s": 4.5, "lifetime_ps": 9.2, "percent_of_heat": 2.8}, {"branch": 3, "at": "q = (1/11, 1/11, 0)", "equivalent_wavevectors": 6, "frequency_cm-1": 60, "speed_km_per_s": 5.0, "lifetime_ps": 14, "percent_of_heat": 2.2}, {"branch": 3, "at": "q = (2/11, 0, 1/9)", "equivalent_wavevectors": 12, "frequency_cm-1": 71, "speed_km_per_s": 4.5, "lifetime_ps": 8.5, "percent_of_heat": 2.0}, {"branch": 3, "at": "q = (2/11, 0, 0)", "equivalent_wavevectors": 6, "frequency_cm-1": 69, "speed_km_per_s": 4.9, "lifetime_ps": 12, "percent_of_heat": 1.7}, {"branch": 2, "at": "q = (1/11, 0, 1/9)", "equivalent_wavevectors": 12, "frequency_cm-1": 23, "speed_km_per_s": 2.5, "lifetime_ps": 15, "percent_of_heat": 1.4}, {"branch": 3, "at": "q = (1/11, 1/11, 1/9)", "equivalent_wavevectors": 6, "frequency_cm-1": 67, "speed_km_per_s": 4.7, "lifetime_ps": 9.6, "percent_of_heat": 1.3}], "heat_capacity_weighted_anharmonic_linewidth_percent_of_frequency": 2.1, "cubic_forces_at_classical_thermal_displacements_percent_of_harmonic": 21, "four_phonon_percent_of_heat_carrying_phonons_scattering": 10, "tunnelling_percent_of_conductivity": 6}, "ground_state": {"method": "r²SCAN", "program": "dft", "energy_above_hull_meV_per_atom": 0, "magnetic_order": "antiferromagnetic"}, "notes_on_the_results": {"notes": ["The conductivity would be 11% higher without four-phonon scattering, and unchanged in the relaxation-time approximation.", "Our own correction for the longest sound waves, which phono3py's mesh samples poorly, gives 8% of the conductivity.", "The grains' walls are taken to scatter every phonon. The conductivity in grains includes 0.23 W/(m K) of tunnelling, which was calculated again with the walls' scattering added to the modes' widths. The values by axis within one grain include tunnelling.", "Tunnelling isn't calculated again for the mean values without four-phonon scattering and with one isotope of each element, but is held at 0.23 W/(m K).", "By the fitted force constants, the lowest optical mode at Γ is 124 cm⁻¹, moving the atoms mostly perpendicular to c, with 84% of its kinetic energy on Sr; and the lowest mode of the waves that double the cell, at L, is 48 cm⁻¹, moving the atoms mostly perpendicular to c, with 31% of its kinetic energy on Ir, 28% on Pt, 25% on Sr and 16% on O. A mode can be low because its atoms are heavy, so these shares needn't show which atom is held most loosely.", "A separate calculation of its harmonic spectrum, by frozen waves, found no imaginary mode at its own wavevectors.", "The remaining notes are on the crystal's structure and ground state.", "Without a U, the gap in r²SCAN of a compound with moments on an open d shell can be several times too narrow."]}, "run_times": {"this_property": ["Drawing of randomly displaced supercells: 2 s on 4 vCPUs (AMD EPYC).", "r²SCAN single point, 82 runs (spin-polarised): from 16 s (54 atoms, 2×2×2 k-mesh) to 75 s (90 atoms, 2×2×2 k-mesh) on 16 vCPUs, summing to 51 min.", "PBEsol+U single point, 10 runs (18 atoms, spin-polarised): from 8 s (32 k-points, light settings) to 27 s (192 k-points) on 4 vCPUs (AMD EPYC), summing to 2.7 min.", "PBEsol+U search for the lowest filling of the orbitals, 2 runs (18 atoms, 12 k-points, spin-polarised, light settings): 5 to 6 s each on 4 vCPUs (AMD EPYC).", "PBEsol+U relaxation (18 atoms, 75 k-points, spin-polarised, 5 steps): 10 s on 16 vCPUs (AMD EPYC).", "PBEsol+U single point with band energies, 2 runs (18 atoms, 196 k-points, spin-polarised): 17 s (bands at 28 k-points) and 25 s (bands at 70 k-points) on 16 vCPUs (AMD EPYC).", "PBEsol+U DFPT permittivity and Born charges with their ground state (18 atoms, 196 k-points, further k-points of its own for the field's response, spin-polarised): 87 s on 16 vCPUs (AMD EPYC).", "phono3py and FourPhonon, phonon Boltzmann transport with three-phonon scattering and randomly sampled four-phonon processes, after a fit of force constants to given forces (9 atoms, 1,089 three-phonon q-points): 3.6 min on 16 vCPUs (AMD EPYC).", "Together these used 15 vCPU-hours."]}}